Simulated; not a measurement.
{"formula": "LaICl2", "space_group": "P2_1/m", "property": "band gap", "method": {"name": "HSE06, without phonons or spin–orbit coupling, but for the values that name the coupling", "program": "dft"}, "notes": ["The change that spin–orbit coupling makes to the gap is from HSE06 made self-consistent with it."], "values": {"band_gap_eV": 4.08, "gap_type": "direct", "valence_top_at": "Γ", "conduction_bottom_at": "Γ", "least_direct_gap_eV": 4.08, "band_gap_with_spin_orbit_eV": 3.83, "least_direct_gap_with_spin_orbit_eV": 3.83}, "structure": {"cell": {"a": 7.251, "b": 4.486, "c": 7.936, "beta": 113.79}, "sites": [["La", "2e", 0.1745, 0.25, 0.3397], ["I", "2e", 0.7499, 0.25, 0.9348], ["Cl", "2e", 0.0947, 0.25, 0.6758], ["Cl", "2e", 0.6076, 0.25, 0.4181]], "relaxed_in": "r²SCAN+rVV10", "starting_structure": "a calculated one from the Open Quantum Materials Database"}, "ground_state": {"method": "r²SCAN+rVV10", "program": "dft", "energy_above_hull_meV_per_atom": 0, "band_gap_eV": 3.14, "band_gap_with_spin_orbit_eV": 2.9, "magnetic_order": "none"}, "notes_on_the_results": {"on_the_method": {"known_error": "In our tests on ten ionic halides to which it gave 4 to 6 eV, HSE06 was 1.1 to 2.6 eV narrower than the measured band gap."}}, "run_times": {"this_property": ["HSE06 single point with band energies (8 atoms, 30 k-points, bands at 7 k-points): 8 s on 16 vCPUs (AMD EPYC).", "HSE06 single point (8 atoms, 16 k-points): 17 s on 16 vCPUs (Intel Xeon).", "HSE06+SOC single point (8 atoms, 16 k-points): 32 s on 16 vCPUs (AMD EPYC).", "Together these used 15 vCPU-minutes."]}}